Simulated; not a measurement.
{"formula": "MgZn4Sn", "space_group": "F-43m", "property": "optical response and colour of a metal", "method": {"name": "r²SCAN", "program": "dft", "known_error": "In our tests on 21 metals, its reflectance near 633 nm missed the measured one by 4 percentage points in the median, but by 19 to 28 in copper, TiN and AuAl₂, and in an earlier test by 38 in VN."}, "notes": ["The spectrum is that of independent particles, without local fields or spin–orbit coupling. The free electrons' damping isn't calculated, but taken as 0.1 eV. The transitions between bands are smeared by 0.1 eV, and their lifetimes, which would smooth peaks and dips, are left out.", "A reflectance is a flat surface's at normal incidence, and the colour is that of its mirror reflection in daylight. They and ε are means over polarisations. The film is free-standing and has that mean ε, and the sunlight is AM1.5G. The sphere is far smaller than the wavelength, and a value for a range is a mean over photon energy.", "The lowest plasmon is taken as the first energy at which ε₁ rises through zero with an ε₂ under 2, or under 5 if that zero is sharp. The strongest peak of energy loss can lie far higher. Over 8 eV ε₁ often grazes zero, so the plasmon can be many eV wide, and another zero could have counted. Its energy hasn't been tested against measurement.", "The remaining notes are on the crystal's structure and ground state.", "r²SCAN puts grey tin, the reference for Sn, about 0.1 eV per atom too far below white tin, the metal (against the real difference in Mehl et al., arXiv:2010.07168). So a metal's formation energy can be about 0.1 eV too high for each Sn atom, as our fit to measured intermetallics also finds, with a wide scatter. That changes its energy above the hull only where elemental Sn is a competing phase."], "values": {"unscreened_plasma_energy_of_free_electrons_eV": 8.53, "lowest_plasmon_eV": 12.67, "interband_onset_eV": null, "reflectance_percent": {"450 nm": 88, "550 nm": 90, "633 nm": 90, "650 nm": 90}, "permittivity_at_633_nm": {"ε1": -48, "ε2": 19}, "interband_ε2": {"0.5 eV": 195, "0.75 eV": 127, "1 eV": 93, "1.25 eV": 61, "1.5 eV": 40, "2 eV": 16, "3 eV": 6.3, "5 eV": 1.3}, "plasmonic_quality_−ε1/ε2_at_633_nm": 2.6, "colour_CIELAB": {"L*": 96, "a*": 0, "b*": 1, "C*": 1}, "sunlight_absorbed_by_an_opaque_piece_percent": 11, "daylight_through_a_10_nm_film_percent": 12, "absorption_of_a_small_sphere_in_water_um2_per_um3": {"400 to 700 nm": 3.8, "700 to 1350 nm": 0.97}, "mean_interband_ε2_from_800_to_2500_nm": 97}, "structure": {"cell": {"a": 7.471}, "sites": [["Mg", "4a", 0, 0, 0], ["Zn", "16e", 0.6258, 0.6258, 0.6258], ["Sn", "4c", 0.25, 0.25, 0.25]], "relaxed_in": "r²SCAN", "starting_structure": "a calculated one from the Alexandria database"}, "ground_state": {"method": "r²SCAN", "program": "dft", "energy_above_hull_meV_per_atom": 126, "magnetic_order": "none"}, "notes_on_the_results": {"notes": ["With the transitions between bands, the lowest plasmon lies at 12.67 eV, where the mean ε₁ rises through zero and ε₂, with the free electrons' part, is 0.49.", "The mean ε₂ of the transitions between bands is already over 1 at 0.3 eV, the lowest energy that is looked at, so no onset is given. A clear window, in which it stays under 1 just above the plasmon, is looked for only where the plasmon lies under 5 eV.", "The absorption of a small sphere of it in water has no strong, clear peak between 0.5 and 5 eV, but rises to 56 μm² per μm³ by 5 eV. The sphere's plasmon needs ε₁ near −3.5 and a small ε₂."]}, "run_times": {"this_property": ["r²SCAN single point with independent-particle optics (6 atoms, 8×8×8 k-mesh, 70 bands, k·p interpolation between the k-points): 36 s on 4 vCPUs (AMD EPYC)."]}}